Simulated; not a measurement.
{"formula": "BaSr2Au2", "space_group": "P2_1/m", "property": "orbital make-up of the electronic states", "method": {"name": "r²SCAN, with Löwdin's projections of the states", "program": "our DFT code", "known_error": "In our tests on 61 crystals, our DFT code and VASP agreed within 0.05 eV on a centre and 1 point on a share nine times in ten, but another choice of orbitals often changes a share by 10 to 60% of itself, and typically moves a centre by 0.1 eV, or by 0.3 for an early metal's d and 0.7 for a metal's p."}, "notes": ["Our DFT code projects the states on free atoms' orbitals, made orthogonal by Löwdin's method, and our own script averages over energy, so counts and shares are approximate.", "A shell's centre is the mean energy of the middle 80% of its filled states, over all its element's atoms, and its marks are the means around their 10% and 90% points. Its count includes its share of the bonds, so a formally empty shell has one too.", "Energies are from the Fermi level, and states are counted down to −12 eV, or −17 for Ba 5p. A shell may have gaps between its marks, so its centre is a mean and needn't be a level. Weight in a distant band can pull a mark far out, and the centre too.", "Densities of states are of both spins, and are converged to about 5%, except beside narrow peaks and in dips. Those at the Fermi level are averaged over about 0.1 eV, so beside a steep edge they take in its tail.", "The rest of the states lies in shells that aren't named, such as most elements' outer s, or in no orbital, as between the atoms. Most metals' empty p shells aren't projected on, so their neighbours' counts and shares take in part of that weight.", "The empty d shells of Ba and Sr are projected on for the shares, and not for the counts.", "The d shells of Ba and Sr are wide enough to take in part of the neighbours' states, so their weight at the Fermi level can be too high.", "These states are calculated without spin–orbit coupling, which would split Au 5d and Ba 5p."], "values": {"filled_shells": {"Ba 5p": {"electrons_per_atom": 6.0, "centre_eV": -14.45, "lower_mark_eV": -14.5, "upper_mark_eV": -14.4}, "Au 5d": {"electrons_per_atom": 9.9, "centre_eV": -4.74, "lower_mark_eV": -5.2, "upper_mark_eV": -4.3}}, "states_at_the_fermi_level_per_eV_per_atom": 0.64, "mean_states_per_eV_per_atom_in_ranges_from_the_fermi_level": {"−1.5 to 0 eV": 0.51, "−0.3 to 0 eV": 0.51, "0 to 0.3 eV": 0.91, "0 to 1.5 eV": 1.0}, "shares_at_the_fermi_level_percent": {"Sr 4d": 43, "Ba 5d": 26, "Au 5d": 2, "the rest": 29}, "states_at_the_fermi_level_per_eV_per_atom_of_its_element": {"Ba 5d": 0.83, "Sr 4d": 0.68, "Au 5d": 0.029}}, "structure": {"cell": {"a": 6.082, "b": 5.019, "c": 12.006, "beta": 99.01}, "sites": [["Ba", "2e", 0.0907, 0.25, 0.2858], ["Sr", "2e", 0.2556, 0.25, 0.9694], ["Sr", "2e", 0.3918, 0.25, 0.6186], ["Au", "2e", 0.7244, 0.25, 0.8657], ["Au", "2e", 0.8594, 0.25, 0.5191]], "relaxed_in": "r²SCAN", "starting_structure": "a calculated one from the Alexandria database"}, "ground_state": {"method": "r²SCAN", "program": "our DFT code", "energy_above_hull_meV_per_atom": 27, "magnetic_order": "none"}, "notes_on_the_results": {"notes": ["Within 1.5 eV of the Fermi level the density of states, per eV and atom and averaged over about 0.1 eV, is highest (1.39) at +0.95 eV. Within 1.5 eV of the Fermi level it is lowest (0.27) at the lower end of that range."]}, "run_times": {"this_property": ["Our DFT code, r²SCAN single point with density of states, 2 runs (10 atoms, 126 k-points, 858-point k-mesh for the density of states): 28 to 49 s each on 16 vCPUs (AMD EPYC).", "Of these, the runs added for the analysis of the shells (methods run: r²SCAN) used 7.5 vCPU-minutes.", "Of these, the runs added for the analysis of the Fermi level (methods run: r²SCAN) used 13 vCPU-minutes.", "A calculation may also rest on runs that weren't added for it."]}}